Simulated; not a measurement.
{"formula": "MoFe2GaN", "space_group": "P4/mmm", "property": "electric field gradients and quadrupole couplings", "method": {"name": "r²SCAN", "program": "dft", "known_error": "In our tests on 74 crystals, none a known magnet or with a U, 83 quadrupole couplings lay typically 10% from the measured ones, but small ones can be far off, and in four salts with nearly degenerate d orbitals Fe's Mössbauer splittings were mostly 1.6 to 3 times too large."}, "notes": ["The gradients are for atoms at rest. Vzz is the tensor's principal value of largest size. A coupling is the size of eQVzz/h, for the isotope's tabulated quadrupole moment Q (Stone, IAEA, INDC(NDS)-0833, 2021).", "The gradients are those of the magnetic state, whose order, uneven filling of the orbitals or slight distortion can give a site a gradient or an asymmetry that the structure's symmetry forbids. Where it makes a site's atoms differ, the largest is given. An NQR line leaves out the hyperfine field of that order, which would split it.", "The remaining notes are on the crystal's structure and ground state.", "r²SCAN can give a metal moments that are too large, or that the real one lacks, and can choose the wrong order."], "caution": "Some of these results are doubtful; see the notes after them.", "values": {"sites": {"Mo": {"Vzz_1e21_V_per_m2": -12.5, "asymmetry": 0.0, "isotope": "95Mo", "quadrupole_coupling_size_MHz": 6.66, "highest_NQR_line_MHz": 2.0}, "Fe": {"Vzz_1e21_V_per_m2": -5.38, "asymmetry": 0.15}, "Ga": {"Vzz_1e21_V_per_m2": 6.21, "asymmetry": 0.0, "Vzz_axis": "along c", "isotope": "69Ga", "quadrupole_coupling_size_MHz": 25.7, "highest_NQR_line_MHz": 12.8}, "N": {"Vzz_1e21_V_per_m2": -2.17, "asymmetry": 0.0, "isotope": "14N", "quadrupole_coupling_size_MHz": 1.07, "highest_NQR_line_MHz": 0.804}}}, "structure": {"cell": {"a": 3.809, "c": 4.089}, "sites": [["Mo", "1a", 0, 0, 0], ["Fe", "2e", 0, 0.5, 0.5], ["Ga", "1c", 0.5, 0.5, 0], ["N", "1b", 0, 0, 0.5]], "relaxed_in": "r²SCAN", "starting_structure": "a calculated one from the Alexandria database"}, "ground_state": {"method": "r²SCAN", "program": "dft", "energy_above_hull_meV_per_atom": 144, "magnetic_order": "ferromagnetic"}, "notes_on_the_results": {"notes": ["By Löwdin's projections, Ga's p orbital along the axis of Vzz holds 0.84 electrons, and the two across it 0.87 each on average. These counts move charge from anions to cations, so they compare only between sites with like neighbours, and to about 0.03 electron. In our tests an imbalance of under 0.2 electron followed the gradient poorly.", "At Mo, Fe and N, a coarser mesh of k-points may change the gradient by up to a quarter, or by 0.04 × 10²¹ V/m² where it is small."]}, "run_times": {"this_property": ["r²SCAN single point with electric field gradients (5 atoms, 6,300 k-points, spin-polarised): 32 s on 16 vCPUs (AMD EPYC).", "r²SCAN single point with electric field gradients (5 atoms, 3,136 k-points, spin-polarised): 77 s on 4 vCPUs (AMD EPYC).", "r²SCAN single point (5 atoms, 1,452 k-points, spin-polarised): 54 s on 4 vCPUs (AMD EPYC).", "Together these used 17 vCPU-minutes."]}}